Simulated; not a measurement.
{"formula": "Nb2O5", "space_group": "C2/m", "property": "point defect", "of": {"defect": "Cl on O's site", "site": ["O", "4i", 0.1487, 0, 0.512]}, "method": {"name": "r²SCAN supercell at one k-point, searched from several starting structures in PBEsol, relaxed in VASP, given its energies by single points in our DFT code, corrected for its size, and set against HSE06's band edges, with VASP's changes of energy in a larger supercell of 140 atoms", "program": "VASP 6.6.1 for the supercells' structures, with our DFT code for their energies, our DFT code for the band edges and the permittivity, and pydefect 0.10.1 for the correction", "known_error": "Twenty donors' levels were 0.15 eV from measured ones on average, but the seven deeper than 0.1 eV were 0.4 off and the worst 1.4; formation energies were 0.5 eV off for Schottky and Frenkel pairs, nearly all in halides, and a like calculation of neutral oxygen vacancies was 0.8 eV off; those tests had no larger supercell. All those tests but the oxygen vacancies' had VASP's energies for the supercells, and not our DFT code's. The cells weren't relaxed again in our DFT code, which would usually change the energies only slightly."}, "notes": ["Only the nearest neighbours are listed, so longer bonds may be left out. An element's sites are numbered in the order in which the structure lists them. In such a compound of Nb, HSE06's gap may be too wide as well as too narrow, and the levels' depths err with it. The edges' error also passes into the formation energies of charged states, and of those with a shallow or localised carrier.", "The remaining notes are on the crystal's structure and ground state.", "The gap in r²SCAN is typically 20 to 30% too narrow, by our tests."], "caution": "Some of these results are doubtful; see the notes after them.", "structure": {"cell": {"a": 12.895, "b": 3.824, "c": 3.983, "beta": 90.7}, "sites": [["Nb", "4i", 0.1463, 0, 0.0664], ["O", "2a", 0, 0, 0], ["O", "4i", 0.1487, 0, 0.512], ["O", "4i", 0.3152, 0, 0.996]], "relaxed_in": "r²SCAN", "starting_structure": "a calculated one from the Materials Project"}, "values": {"host_band_gap_eV": 3.72, "stable_charges": [1, 0], "further_charges_may_be_stable": true, "transition_levels": [{"charges": "+1/0", "above_valence_band_eV": null, "below_conduction_band_eV": null}], "formation_energy_with_fermi_level_at_valence_band_top_eV": {"+1": -1.93, "0": null}, "formation_energy_with_fermi_level_in_mid_gap_eV": -0.07, "growth_for_these_energies": {"favours_the_defect": "most", "chemical_potentials_from_elements_at_0_K_eV": {"Cl": -1.51, "O": -2.84}, "in_equilibrium_with": ["solid Nb₁₂O₂₉ from the Materials Project", "solid Nb₃O₇Cl from the Materials Project"]}, "unpaired_electrons": {"+1": 0, "0": 1}}, "ground_state": {"method": "r²SCAN", "program": "our DFT code", "energy_above_hull_meV_per_atom": 8, "magnetic_order": "none"}, "notes_on_the_results": {"notes": ["Charges from +1 to −1 were calculated, in a supercell of 63 atoms whose images lie 9.5 Å apart. There, at one mean-value k-point, away from Γ, VASP relaxed 26 defect structures with PBEsol, and then, with r²SCAN, the best at each charge that the defect held. A relaxation stops, often at its first step in the second functional, once it is predicted to gain under 4 meV more in the first or 8 meV in the second, and that gain is counted. One that runs out of steps may have up to 50 meV left. The size correction (after Kumagai and Oba) uses a static permittivity of 12 to 27 by axis. Each of three sites of O had its own search through the charges. The numbers here are for the site O2, on which the defect costs least in r²SCAN, to within 0.05 eV, at a charge of 0.", "Aligned by the mean electrostatic potential, HSE06's valence-band top lies 0.70 eV below r²SCAN's, and its conduction-band bottom 0.34 eV above r²SCAN's, whose gap is 2.69 eV with the supercell's settings. Unless it is said below, a deep level stays put while those edges move, so its depth changes by that edge's shift.", "The formation energies and levels are from single points in our DFT code with r²SCAN, at the same k-point, on the structures that VASP relaxed: the perfect cell's and the defect's at a charge of +1, and also as the trapped electron distorts it. The elements' energies are our DFT code's too, as the chemical potentials are. The structures, the spins, the orbitals that decide which states count, the changes in the larger supercell and the relaxation that follows a capture are VASP's. So are r²SCAN's own gap and band edges above. Any other structure's energy is VASP's, plus the two codes' difference at the nearest of those charges.", "With r²SCAN, VASP also relaxed the states that are stable or nearly so in a larger supercell, of 140 atoms whose images lie 12.9 Å apart, and corrected them likewise. That changed their energies by −0.05 eV at +1 and +0.15 eV at 0 with the electron trapped. The results include those changes, while the structures, the relaxation that follows a capture and any other state's energy are the first cell's. Counting from the valence-band top, the first cell alone gave (+1/0) at 3.28 eV. Not all of that is settled. A still larger cell might move (+1/0) by up to as much again, either way.", "It isn't known whether the defect can turn negative.", "At a charge of +1, it has 2 Nb at 2.42 to 2.52 Å and 4 O at 2.71 to 2.80 Å, where O had 2 Nb at 1.77 to 2.21 Å and 4 O at 2.75 to 2.83 Å, and lies 1.1 Å off the site. At a charge of 0 the defect has the localised electron. 32% of its orbital is on one Nb, with 42% in all on three more Nb, up to 4.4 Å away. The first Nb's 5 bonds to O, of 1.86 to 2.17 Å, lengthen by between 0.00 and 0.04 Å, and its bond to Cl, of 2.42 Å, hardly changes.", "No figures are given for its capture of a hole at a charge of 0, since the larger supercell changed the energies of the two charges very unequally, but the atoms' relaxation between them was calculated only in the smaller one.", "At a charge of −1 the extra electrons spread widely from each of the search's usual starting structures that settled in PBEsol, whose conduction band lies too low. So four distorted starting structures were relaxed again at a k-point where that band lies 0.15 eV higher. None gave a settled structure with those electrons localised in the gap. A DX centre isn't ruled out.", "The levels on the other sites are only for information, and are from r²SCAN's energies in the first supercell, counted from HSE06's valence-band top. On O1 it costs 0.63 eV more in mid-gap, and has (+1/0) at 3.23 eV. On O3 it costs 1.15 eV more in mid-gap, and has (+1/0) at 3.08 eV; (0/−1) unsettled at 3.30 eV.", "At a charge of 0 the electron is loosely trapped. In our tests such ones came out up to 1.1 eV deeper than in HSE06, so that charge's energy and levels aren't settled.", "These numbers aren't settled, and are only for information. With the Fermi level at the valence-band top, the formation energy came out at 1.55 eV at a charge of 0. A localised carrier's energy is from an orbital of the distorted cell without it, and moves with its band edge from r²SCAN to HSE06. Counted from the valence-band top, the runs put the level (+1/0) at 3.48 eV.", "Cl₂ and O₂ are taken as no richer than at 1000 K and 1 bar, and all else is at 0 K. With the Fermi level less than 1.93 eV above the valence-band top its energy is below zero, so it would form until it had pushed the Fermi level back.", "The remaining notes are on the crystal's structure and ground state.", "The crystal lies 8 meV per atom above another structure of this formula, a measured one (COD 1528678) in space group C2/c."]}, "run_times": {"this_property": ["Our DFT code, r²SCAN single point, 4 runs: from 2 s (7 atoms, 100 k-points) to 24 s (63 atoms, 1 k-point, charged cell) on 4 vCPUs, summing to 58 s.", "Our DFT code, HSE06 single point with band energies (7 atoms, 100 k-points, bands at 3 k-points): 19 s on 16 vCPUs (AMD EPYC).", "Our DFT code, r²SCAN single point with band energies, 2 runs (7 atoms, 192 k-points): 5 s (bands at 4 k-points) and 14 s (bands at 19 k-points) on 4 vCPUs (Intel Xeon).", "Our DFT code, r²SCAN DFPT Γ-point phonons, permittivity and Born charges with their ground state (7 atoms, 100 k-points, further k-points of its own for the field's response): 43 s on 4 vCPUs (Intel Xeon 6975P-C).", "pydefect, finite-size charge corrections, 42 runs: 1 to 3 s each on 4 vCPUs (AMD EPYC), summing to 90 s.", "Its runs, timed or not, include those on the perfect crystal, and any on an element, but not those behind its hull of competing phases."]}}